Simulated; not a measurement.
{"formula": "Ac2PbAt2", "space_group": "R-3m", "property": "relaxed structure and formation energy", "method": {"name": "r²SCAN+rVV10", "program": "dft", "known_error": "On layered crystals in our tests, it missed measured formation enthalpies by 0.08 eV per atom and volumes by 1.9% on average."}, "notes": ["A learned potential took the relaxation's first steps, and DFT finished it. No distortion of lower symmetry was looked for, except any that an order of spins or orbitals brings, so the crystal may be unstable against one.", "The values with spin–orbit coupling rest on a further run, with no atom moved. All the others leave it out. In our tests on four compounds of Pb, formation energies lay 0.12 eV per atom below measured enthalpies on average without the coupling, and 0.03 below with it.", "The hull is built from a list of measured and predicted phases of these elements, in the same method. Most of those were relaxed by a learned potential and then loosely by DFT, which in a few left the potential's cell as it was.", "Our list of phases has no other structure of this formula, so none was compared.", "Nearly all the compounds of At from which the hull is built are copies of like elements' compounds, so a missing competing phase is likelier than usual.", "Spin–orbit coupling, left out unless a result names it, is strong in At. In our r²SCAN tests it raised four astatides' formation energies by 0.2 eV per At atom, lowered KAtF₄'s by as much, and narrowed the astatides' gaps by up to 0.9 eV.", "Its two gaps alone don't show whether spin–orbit coupling has inverted the bands.", "Without spin–orbit coupling, the gap in r²SCAN+rVV10 of a compound of Pb, Bi or Po can be far wider than the real one, as it is in PbTe and Bi₂Te₃.", "With spin–orbit coupling a gap in r²SCAN+rVV10 is usually too narrow, unless the bands are inverted, so it needn't be nearer the real one than the gap without."], "caution": "Some of these results are doubtful; see the notes after them.", "structure": {"cell": {"a": 4.849, "c": 33.798}, "sites": [["Ac", "6c", 0, 0, 0.3877], ["Pb", "3a", 0, 0, 0], ["At", "6c", 0, 0, 0.2155]], "relaxed_in": "r²SCAN+rVV10", "before_relaxation": {"source": "a guess, made by putting other elements into another crystal's structure, with its cell estimated from like compounds, by learned potentials and a fit to DFT's volumes", "space_group": "R-3m", "cell": {"a": 4.888, "c": 35.326}, "sites": [["Ac", "6c", 0, 0, 0.3864], ["Pb", "3a", 0, 0, 0], ["At", "6c", 0, 0, 0.2173]]}}, "values": {"formation_energy_eV_per_atom": -1.222, "energy_above_hull_meV_per_atom": 0, "band_gap_eV": 0.6, "gap_is_direct": false, "least_direct_gap_eV": 0.7, "density_g_per_cm3": 7.83, "volume_Å3_per_atom": 45.88, "magnetic_order": "none", "formation_energy_with_spin_orbit_eV_per_atom": -1.161, "band_gap_with_spin_orbit_eV": 0.2, "least_direct_gap_with_spin_orbit_eV": 0.49, "dimensions_of_bonding": 2, "is_polar": false, "nearest_neighbours_Å": {"Ac–Pb": 3.35, "Ac–At": 3.53}, "neighbours": {"Ac": "3 Pb at 3.35 Å and 3 At at 3.53 Å", "Pb": "6 Ac at 3.35 Å [octahedron]", "At": "3 Ac at 3.53 Å"}, "lowest_mixture_of_other_formulas": [{"formula": "AcAt3", "space_group": "Cmcm", "share_of_atoms": 0.533, "formation_energy_eV_per_atom": -1.55, "structure_is_by_analogy": true}, {"formula": "Ac4Pb3", "space_group": "I-43d", "share_of_atoms": 0.467, "formation_energy_eV_per_atom": -0.787, "structure_is_by_analogy": true}], "energy_above_that_mixture_meV_per_atom": -29}, "notes_on_the_results": {"notes": ["With a gap as narrow as this crystal's, r²SCAN+rVV10 can put the wrong valley lowest, as it does in Ge.", "The strongest bonds, judged by their lengths, form layers, and the shortest contact between those is At–At at 4.33 Å.", "The formation energy is relative to fcc Ac, fcc Pb and solid At₂ (a calculated form, as the solid has never been made).", "The relaxed crystal is itself among the listed phases, one built by analogy with a form of PbAc₂I₂.", "Astatine and actinium have no stable isotopes, so this crystal is radioactive.", "No moments survive from a start with parallel spins.", "The band gap is indirect, from Γ to the zone-boundary point k = (0, 0.5, 1). The least direct gap lies at the zone-boundary point k = (0, 0.5, 1). Here k is in the reciprocal axes of the conventional cell."]}, "run_times": {"relaxation_and_ground_state": ["The learned potential PET-MAD, first guess at the structure, which DFT may not use (5 atoms): 11 s on 4 vCPUs (AMD EPYC).", "r²SCAN+rVV10 single point, 3 runs (5 atoms): from 38 s (50 k-points) to 57 s (49 k-points, spin-polarised) on 4 vCPUs (Intel Xeon), summing to 2.5 min.", "r²SCAN+rVV10 relaxation (5 atoms, 100 k-points, 22 steps): 10 min on 4 vCPUs (Intel Xeon).", "r²SCAN+rVV10 relaxation (5 atoms, 242 k-points, 6 steps): 62 s on 16 vCPUs (Intel Xeon).", "r²SCAN+rVV10 single point with band energies, 4 runs (5 atoms, 100 k-points): from 38 s (bands at 12 k-points) to 61 s (bands at 81 k-points) on 4 vCPUs (Intel Xeon), summing to 3.3 min.", "r²SCAN+rVV10+SOC single point with band energies (5 atoms, 50 k-points, bands at 9 k-points): 2.0 min on 4 vCPUs (Intel Xeon).", "r²SCAN+rVV10+SOC single point with band energies (5 atoms, 50 k-points, with a search for the band edges over many further k-points): 3.0 min on 16 vCPUs (Intel Xeon).", "Together these used 2.3 vCPU-hours."]}}